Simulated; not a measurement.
{"formula": "Ba2P2TeO9", "space_group": "P-1", "property": "point defect", "of": {"defect": "N on O's site", "site": ["O", "2i", 0.4688, 0.6999, 0.8051]}, "method": {"name": "HSE06 supercell at one k-point, with the atoms held where r²SCAN left them after a search in PBEsol, and corrected for its size", "program": "VASP 6.6.1, with our DFT code for the band gap and the permittivities, and pydefect 0.10.1 for the correction"}, "notes": ["Only the nearest neighbours are listed, so longer bonds may be left out.", "The remaining notes are on the crystal's structure and ground state.", "The gap in r²SCAN is typically 20 to 30% too narrow, by our tests."], "caution": "Some of these results are doubtful; see the notes after them.", "structure": {"cell": {"a": 6.955, "b": 7.407, "c": 8.934, "alpha": 76.84, "beta": 80.1, "gamma": 75.66}, "sites": [["Ba", "2i", 0.1027, 0.3834, 0.2434], ["Ba", "2i", 0.3673, 0.8052, 0.4173], ["P", "2i", 0.1381, 0.1213, 0.6463], ["P", "2i", 0.3775, 0.5193, 0.8172], ["Te", "2i", 0.3525, 0.8883, 0.9555], ["O", "2i", 0.0366, 0.7083, 0.3494], ["O", "2i", 0.0687, 0.9352, 0.6745], ["O", "2i", 0.199, 0.5261, 0.94], ["O", "2i", 0.2767, 0.1104, 0.7763], ["O", "2i", 0.2799, 0.149, 0.4942], ["O", "2i", 0.3302, 0.5211, 0.6568], ["O", "2i", 0.3792, 0.0726, 0.0998], ["O", "2i", 0.4476, 0.6544, 0.1439], ["O", "2i", 0.4688, 0.6999, 0.8051]], "relaxed_in": "r²SCAN", "starting_structure": "a calculated one from the Materials Project"}, "values": {"host_band_gap_eV": 5.16, "stable_charges": [1, 0, -1], "transition_levels": [{"charges": "+1/0", "above_valence_band_eV": 0.95, "below_conduction_band_eV": 4.21}, {"charges": "0/-1", "above_valence_band_eV": 1.51, "below_conduction_band_eV": 3.65}]}, "ground_state": {"method": "r²SCAN", "program": "our DFT code", "energy_above_hull_meV_per_atom": 0, "magnetic_order": "none"}, "notes_on_the_results": {"notes": ["Charges from +1 to −1 were calculated, in a supercell of 84 atoms whose images lie 10.3 Å apart. There, at one mean-value k-point, away from Γ, VASP relaxed eleven defect structures with PBEsol, and then, with r²SCAN, the best at each charge that the defect held. A relaxation stops, often at its first step in the second functional, once it is predicted to gain under 4 meV more in the first or 8 meV in the second, and that gain is counted. One that runs out of steps may have up to 50 meV left. The size correction (after Kumagai and Oba) uses a static permittivity of 8.0 to 15.3 by axis. Of three sites it is on the one that is lowest at a charge of −1, by 1.38 and 1.66 eV in PBEsol. Its other charges were started only there, and on another site its levels may differ. Of the nine sites that O has, only three were calculated.", "VASP then ran HSE06 on three of the defect's structures and on the perfect cell, with the atoms held. Those are the states that were stable in r²SCAN or might become so, and the hybrid hasn't tested any other charge. The valence-band top is the perfect cell's highest level, moved by r²SCAN's step from its k-point to the true top, and the gap of 5.2 eV is HSE06's by our DFT code. These values leave out spin–orbit coupling, which narrows the ground state's gap by 0.03 eV.", "As the Fermi level rises through the gap, the defect's charge goes from +1 to 0, then −1. (+1/0) lies 0.95 eV above the valence-band top and 4.21 eV below the conduction-band bottom. (0/−1) lies 1.51 eV above the valence-band top and 3.65 eV below the conduction-band bottom.", "Counting from the valence-band top, the study from r²SCAN's energies, in the same gap, has (+1/0) at 0.98 eV; (0/−1) at 1.61 eV.", "At a charge of −1, it has 1 P at 1.62 Å and 1 Te at 1.93 Å, where O had 1 P at 1.59 Å and 1 Te at 2.08 Å. At a charge of 0, with one unpaired electron and 74% of the atoms' spin on one N, it has 1 P at 1.68 Å and 1 Te at 2.10 Å, where O had 1 P at 1.59 Å and 1 Te at 2.08 Å. At a charge of +1, it has 1 P at 1.66 Å and 1 Te at 1.88 Å, where O had 1 P at 1.59 Å and 1 Te at 2.08 Å.", "In the study in r²SCAN, the last hole at a charge of +1 is bound hardly more deeply, if at all, than one that traps itself in the perfect crystal, which gains 1.00 eV with its self-interaction avoided. So it may belong or pass to the host, and that charge may not be stable. HSE06 often makes so wide a gap too narrow, by a few tenths of an eV or, in the widest, by over 2 eV, so levels may lie further from one edge or both than is given, and one just inside the true gap may be missed."], "on_the_method": {"known_error": "Only two deep acceptors' levels were checked, which were 0.06 and 0.13 eV deeper than measured."}}, "run_times": {"this_property": ["Our DFT code, r²SCAN single point (28 atoms, 24 k-points): 24 s on 4 vCPUs (AMD EPYC).", "Our DFT code, HSE06 single point with band energies (28 atoms, 18 k-points, bands at 3 k-points): 4.6 min on 16 vCPUs (AMD EPYC).", "Our DFT code, r²SCAN single point with band energies (28 atoms, 48 k-points, bands at 4 k-points): 13 s on 16 vCPUs (AMD EPYC).", "Our DFT code, r²SCAN DFPT Γ-point phonons, permittivity and Born charges with their ground state (28 atoms, 24 k-points, further k-points of its own for the field's response): 83 s on 16 vCPUs (AMD EPYC).", "pydefect, finite-size charge corrections, 12 runs: 2 to 3 s each on 4 vCPUs (AMD EPYC), summing to 30 s.", "Its runs, timed or not, include those on the perfect crystal, and the semilocal search for the defect's structures."]}}